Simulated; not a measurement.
{"formula": "K2CdO2", "space_group": "Pbcn", "property": "point defect", "of": {"defect": "O vacancy"}, "method": {"name": "r²SCAN supercell at one k-point, searched from several starting structures in PBEsol, corrected for its size, and set against HSE06's band edges", "program": "VASP 6.6.1, with our DFT code for the band edges and the permittivity, and pydefect 0.10.1 for the correction", "known_error": "Seven anion vacancies' levels were 0.6 eV from measured ones on average; formation energies were 0.5 eV off for Schottky and Frenkel pairs, nearly all in halides, and a like calculation of neutral oxygen vacancies was 0.8 eV off."}, "notes": ["Charges from +2 to 0 were calculated, in a supercell of 80 atoms whose images lie 12.3 Å apart. There, at one mean-value k-point, away from Γ, VASP relaxed six defect structures with PBEsol, and then, with r²SCAN, the best at each charge that the defect held. A relaxation stops, often at its first step in the second functional, once it is predicted to gain under 4 meV more in the first or 8 meV in the second, and that gain is counted. One that runs out of steps may have up to 50 meV left. The size correction (after Kumagai and Oba) uses a static permittivity of 8.4 to 11.5 by axis.", "The remaining notes are on the crystal's structure and ground state.", "The gap of an oxide of Zn, Cd, In or tetravalent Sn in r²SCAN is often half the real one."], "caution": "Some of these results are doubtful; see the notes after them.", "values": {"host_band_gap_eV": 2.73, "stable_charges": [2, 1, 0], "further_charges_may_be_stable": true, "transition_levels": [{"charges": "+2/+1", "above_valence_band_eV": 1.04, "below_conduction_band_eV": 1.69}, {"charges": "+1/0", "above_valence_band_eV": 1.68, "below_conduction_band_eV": 1.05}], "formation_energy_with_fermi_level_at_valence_band_top_eV": {"+2": -2.0, "+1": -0.96, "0": 0.72}, "formation_energy_with_fermi_level_in_mid_gap_eV": 0.4, "growth_for_these_energies": {"favours_the_defect": "most", "chemical_potentials_from_elements_at_0_K_eV": {"O": -2.73}, "in_equilibrium_with": ["solid K₆CdO₄ from the Materials Project", "solid KCd₁₃ from the Materials Project"]}, "opposite_growth": {"chemical_potentials_from_elements_at_0_K_eV": {"O": -1.1}, "in_equilibrium_with": ["O₂ gas at 1000 K and 1 bar"], "adds_to_formation_energy_eV": 1.64}, "unpaired_electrons": {"+2": 0, "+1": 1, "0": 0}, "capture_of_a_carrier": {"charge_before": 0, "captures": "hole", "zero_phonon_line_eV": 1.68, "relaxation_energy_eV": 0.68, "mean_phonon_energy_meV": 35, "huang_rhys_factor": 19.4, "classical_barrier_to_nonradiative_capture_eV": 0.36, "emission_peak_if_radiative_eV": 1.0, "emission_width_at_300_K_eV": 0.47}}, "structure": {"cell": {"a": 9.974, "b": 6.173, "c": 6.196}, "sites": [["K", "8d", 0.1554, 0.102, 0.1087], ["Cd", "4c", 0, 0.5388, 0.25], ["O", "8d", 0.0992, 0.3003, 0.4794]], "relaxed_in": "r²SCAN", "starting_structure": "a measured one from the Crystallography Open Database"}, "ground_state": {"method": "r²SCAN", "program": "our DFT code", "energy_above_hull_meV_per_atom": 0, "magnetic_order": "none"}, "notes_on_the_results": {"notes": ["Aligned by the mean electrostatic potential, HSE06's valence-band top lies 0.67 eV below r²SCAN's, and its conduction-band bottom 0.25 eV above r²SCAN's, whose gap is 1.81 eV with the supercell's settings. Unless it is said below, a deep level stays put while those edges move, so its depth changes by that edge's shift.", "At a charge of +2, its 2 nearest Cd (at first 2.19 to 2.27 Å away) move about 0.3 Å outwards, and its 2 nearest K (at first 2.65 Å away) move about 0.15 Å outwards. At a charge of +1, with one unpaired electron and 57% of the atoms' spin on two O and one Cd, its 2 nearest Cd (at first 2.19 to 2.27 Å away) move by under 0.05 Å on average, and its 2 nearest K (at first 2.65 Å away) move about 0.1 Å outwards. At a charge of 0, its 2 nearest Cd (at first 2.19 to 2.27 Å away) move about 0.2 Å inwards, and its 2 nearest K (at first 2.65 Å away) move about 0.1 Å outwards.", "At a charge of 0 the defect can capture a hole from the valence-band top, which frees 1.68 eV. The atoms then move, by 3.9 amu^½ Å in mass-weighted distance, and give 0.68 eV to phonons, so the emission peaks at 1.00 eV. Of that relaxation, 0.28 eV is the correction for the cell's size, mostly for the ions' polarisation beyond it. The motion and its forces are only those within the cell. By the forces that set off that motion, the phonons' mean energy is 35 meV, and so the Huang–Rhys factor is 19. That makes the band 0.36 eV wide at half its height in the cold, and 0.47 eV at 300 K. The two states' parabolas cross 0.36 eV up, which is the classical barrier to capture without light. Any error in HSE06's gap passes into these energies. Stiff modes rule the phonons' mean energy, so the Huang–Rhys factor is a lower bound. The hole is taken from its band's edge, though by this method it first traps itself in this crystal, by 0.46 eV, which would lower the zero-phonon line by as much. In our tests in GaN, this method's emission peaks were 0.15 to 0.9 eV too low.", "No run was made at a negative charge, since the search stops where PBEsol shows no level of the defect's own for more electrons, so such a state isn't ruled out.", "O₂ is taken as no richer than at 1000 K and 1 bar, and all else is at 0 K. With the Fermi level less than 1.00 eV above the valence-band top its energy is below zero, so it would form until it had pushed the Fermi level back.", "HSE06 often makes so wide a gap too narrow, by a few tenths of an eV or, in the widest, by over 2 eV, so levels may lie further from one edge or both than is given, and one just inside the true gap may be missed. The edges' error also passes into the formation energies of charged states, and of those with a shallow or localised carrier.", "The remaining notes are on the crystal's structure and ground state.", "Learned potentials relaxed some other structures of this formula and put them higher, and DFT didn't calculate them, so one may still be lower."]}, "run_times": {"this_property": ["Our DFT code, r²SCAN single point (20 atoms, 24 k-points): 21 s on 4 vCPUs (Intel Xeon).", "Our DFT code, HSE06 single point (20 atoms, 24 k-points): 69 s on 16 vCPUs (AMD EPYC).", "Our DFT code, r²SCAN single point with band energies (20 atoms, 75 k-points, bands at 4 k-points): 37 s on 4 vCPUs (Intel Xeon).", "Our DFT code, r²SCAN DFPT Γ-point phonons, permittivity and Born charges with their ground state (20 atoms, 36 k-points, further k-points of its own for the field's response): 97 s on 16 vCPUs (AMD EPYC).", "pydefect, finite-size charge corrections, 8 runs: 2 s each on 4 vCPUs, summing to 16 s.", "Its runs, timed or not, include those on the perfect crystal, and any on an element, but not those behind its hull of competing phases."]}}